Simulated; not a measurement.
{"formula": "La4FeSb2Se10", "space_group": "Pbcm", "property": "a calculation that gave no result", "of": "relaxed structure and ground state", "method": {"name": "BEEF-vdW", "program": "VASP 6.6.1", "in_general": "The crystal is relaxed with density functional theory in VASP, a plane-wave PAW code, using BEEF-vdW, a nonlocal van der Waals functional that was trained on molecules, solids and surfaces, with spin. DFT starts from a learned potential's guess (PET-MAD or PET-OMat) where that lies near the starting structure, and from the starting structure too where the guess goes far. A few collinear magnetic orders are tried wherever a moment survives, and the relaxation keeps the starting symmetry unless such an order lowers it. All this is at 0 K, for perfectly ordered crystals, without zero-point energy, spin–orbit coupling or a Hubbard U. VASP gives the energies, forces and stresses, and our own optimiser moves the atoms and the cell, with the stress corrected for the finite cutoff."}, "notes": ["Its times may leave out other runs that it had begun."], "structure": {"relaxed_in": null, "starting_structure": "a measured one from the Crystallography Open Database", "before_relaxation": {"space_group": "Pbcm", "cell": {"a": 15.596, "b": 7.869, "c": 13.96}, "sites": [["La", "4c", 0.1208, 0.25, 0], ["La", "4c", 0.6236, 0.25, 0], ["La", "4d", 0.188, 0.6262, 0.25], ["La", "4d", 0.4354, 0.371, 0.25], ["Fe", "4c", 0.3764, 0.25, 0], ["Sb", "4d", 0.034, 0.9507, 0.25], ["Sb", "4d", 0.2842, 0.0493, 0.25], ["Se", "4d", 0.1292, 0.2439, 0.25], ["Se", "4d", 0.3706, 0.7579, 0.25], ["Se", "8e", 0.0444, 0.5813, 0.1029], ["Se", "8e", 0.207, 0.5836, 0.6026], ["Se", "8e", 0.2885, 0.0756, 0.6027], ["Se", "8e", 0.4652, 0.0824, 0.1061]]}}, "notes_on_the_results": {"notes": ["It was stopped before it finished."]}, "run_times": {"this_calculation": ["The learned potential PET-OMat, first guess at the structure, which DFT may not use (68 atoms): 9 s on 4 vCPUs (AMD EPYC).", "VASP, BEEF-vdW single point (68 atoms, 4 k-points, spin-polarised, light settings): 47 min on 32 vCPUs (AMD EPYC).", "The learned potential PET-OMat, finite-difference Hessian to precondition DFT's relaxation (68 atoms): 22 s on 4 vCPUs (AMD EPYC).", "VASP, BEEF-vdW relaxation, unfinished (68 atoms, 16 k-points, spin-polarised): 10 h on 32 vCPUs (AMD EPYC).", "Together these used 345 vCPU-hours."]}}